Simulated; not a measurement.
{"formula": "BaAl2O(BO3)2", "space_group": "R32", "property": "point defect", "of": {"defect": "F on O's site", "site": ["O", "3b", 0, 0, 0.5]}, "method": {"name": "HSE06 supercell at one k-point, with the atoms held where r²SCAN left them after a search in PBEsol, and corrected for its size", "program": "VASP 6.6.1, with our DFT code for the band gap and the permittivities, and pydefect 0.10.1 for the correction", "known_error": "Twenty donors' levels were 0.13 eV from measured ones on average, but the eight deeper than 0.1 eV were 0.3 off and the worst 1.2."}, "notes": ["Only the nearest neighbours are listed, so longer bonds may be left out.", "The remaining notes are on the crystal's structure and ground state.", "The gap in r²SCAN is typically 20 to 30% too narrow, by our tests."], "caution": "Some of these results are doubtful; see the notes after them.", "structure": {"cell": {"a": 5.022, "c": 24.519}, "sites": [["Ba", "3a", 0, 0, 0], ["Al", "6c", 0, 0, 0.4315], ["B", "6c", 0, 0, 0.2632], ["O", "3b", 0, 0, 0.5], ["O", "18f", 0.0269, 0.5748, 0.9328]], "relaxed_in": "r²SCAN", "starting_structure": "a calculated one from the Materials Project"}, "values": {"host_band_gap_eV": 6.39, "stable_charges": [1, -1], "transition_levels": [{"charges": "+1/-1", "above_valence_band_eV": 5.48, "below_conduction_band_eV": 0.9}]}, "ground_state": {"method": "r²SCAN", "program": "our DFT code", "energy_above_hull_meV_per_atom": 18, "magnetic_order": "none"}, "notes_on_the_results": {"notes": ["Charges from +1 to −1 were calculated, in a supercell of 48 atoms whose images lie 10.0 Å apart. There, at one mean-value k-point, away from Γ, VASP relaxed ten defect structures with PBEsol, and then, with r²SCAN, the best at each charge that the defect held. A relaxation stops, often at its first step in the second functional, once it is predicted to gain under 4 meV more in the first or 8 meV in the second, and that gain is counted. One that runs out of steps may have up to 50 meV left. The size correction (after Kumagai and Oba) uses a static permittivity of 4.9 to 6.2 by axis. Of two sites it is on the one that is lowest at a charge of +1, by 1.04 eV in PBEsol. Its other charges were started only there, and on another site its levels may differ.", "VASP then ran HSE06 on three of the defect's structures and on the perfect cell, with the atoms held. Those are the states that were stable in r²SCAN or might become so, and the hybrid hasn't tested any other charge. The valence-band top is the perfect cell's highest level, moved by r²SCAN's step from its k-point to the true top, and the gap of 6.4 eV is HSE06's by our DFT code.", "As the Fermi level rises through the gap, the defect's charge goes from +1 to −1. (+1/−1) lies 5.48 eV above the valence-band top and 0.90 eV below the conduction-band bottom. It takes more than one electron at once (negative U), and there the charge 0 lies 0.21 eV higher.", "Counting from the valence-band top, the study from r²SCAN's energies, in the same gap, has (+1/−1) at 5.45 eV.", "At a charge of +1, it has 2 Al at 1.75 Å, where O had 2 Al at 1.68 Å. At a charge of −1, it has 2 Al at 1.93 to 2.07 Å, where O had 2 Al at 1.68 Å, and lies 1.6 Å off the site.", "HSE06 often makes so wide a gap too narrow, by a few tenths of an eV or, in the widest, by over 2 eV, so levels may lie further from one edge or both than is given, and one just inside the true gap may be missed."]}, "run_times": {"this_property": ["Our DFT code, r²SCAN single point (12 atoms, 64 k-points): 7 s on 4 vCPUs (AMD EPYC).", "Our DFT code, HSE06 single point with band energies (12 atoms, 32 k-points, bands at 1 k-point): 22 s on 16 vCPUs (AMD EPYC).", "Our DFT code, r²SCAN single point with band energies (12 atoms, 108 k-points, bands at 4 k-points): 10 s on 4 vCPUs (AMD EPYC).", "Our DFT code, r²SCAN DFPT Γ-point phonons, permittivity and Born charges with their ground state (12 atoms, 64 k-points, further k-points of its own for the field's response): 19 s on 16 vCPUs (AMD EPYC).", "pydefect, finite-size charge corrections, 11 runs: 2 to 3 s each on 4 vCPUs, summing to 27 s.", "Its runs, timed or not, include those on the perfect crystal, and the semilocal search for the defect's structures."]}}